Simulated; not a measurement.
{"formula": "Bi2SeS2", "space_group": "R-3m", "property": "orbital make-up of the electronic states", "method": {"name": "r²SCAN+rVV10, with Löwdin's projections of the states", "program": "our DFT code", "known_error": "In our tests on 61 crystals, our DFT code and VASP agreed within 0.05 eV on a centre and 1 point on a share nine times in ten, but another choice of orbitals often changes a share by 10 to 60% of itself, and typically moves a centre by 0.1 eV, or by 0.3 for an early metal's d and 0.7 for a metal's p."}, "notes": ["Our DFT code projects the states on free atoms' orbitals, made orthogonal by Löwdin's method, and our own script averages over energy, so counts and shares are approximate.", "A shell's centre is the mean energy of the middle 80% of its filled states, over all its element's atoms, and its marks are the means around their 10% and 90% points. Its count includes its share of the bonds, so a formally empty shell has one too.", "Energies are from the valence-band top, and states are counted down to −17 eV. A shell may have gaps between its marks, so its centre is a mean and needn't be a level. Weight in a distant band can pull a mark far out, and the centre too.", "The shares of the highest filled and the lowest empty state are means over any states that are degenerate with them. Those within 0.3 eV can differ, since a flatter band nearby can outweigh that state.", "The rest of the states lies in shells that aren't named, such as most elements' outer s, or in no orbital, as between the atoms.", "These states are calculated without spin–orbit coupling, which would split Bi 6p and Se 4p, and could mix or swap the make-up of the band edges.", "The remaining notes are on the crystal's structure and ground state.", "The ground state's two gaps alone don't show whether spin–orbit coupling has inverted the bands.", "Without spin–orbit coupling, the gap in r²SCAN+rVV10 of a compound of Pb, Bi or Po can be far wider than the real one, as it is in PbTe and Bi₂Te₃.", "With spin–orbit coupling a gap in r²SCAN+rVV10 is usually too narrow, unless the bands are inverted, so it needn't be nearer the real one than the gap without."], "structure": {"cell": {"a": 4.065, "c": 28.455}, "sites": [["Bi", "6c", 0, 0, 0.4027], ["Se", "3a", 0, 0, 0], ["S", "6c", 0, 0, 0.2147]], "relaxed_in": "r²SCAN+rVV10", "starting_structure": "a calculated one from the Alexandria database"}, "values": {"filled_shells": {"Bi 6s": {"electrons_per_atom": 2.0, "centre_eV": -10.13, "lower_mark_eV": -13.6, "upper_mark_eV": -3.1}, "Bi 6p": {"electrons_per_atom": 2.2, "centre_eV": null, "lower_mark_eV": null, "upper_mark_eV": -2.0}, "Se 4p": {"electrons_per_atom": 4.7, "centre_eV": -2.17, "lower_mark_eV": -5.2, "upper_mark_eV": -0.6}, "S 3p": {"electrons_per_atom": 4.6, "centre_eV": -2.3, "lower_mark_eV": -4.9, "upper_mark_eV": -0.5}}, "shares_within_0.3_eV_of_the_valence_band_top_percent": {"S 3p": 67, "Se 4p": 16, "Bi 6s": 12, "Bi 6p": 2, "the rest": 2}, "shares_within_0.3_eV_of_the_conduction_band_bottom_percent": {"Bi 6p": 70, "S 3p": 4, "Se 4p": 3, "Bi 6s": 1, "the rest": 22}, "shares_of_the_highest_filled_state_percent": {"S 3p": 80, "Bi 6s": 12, "Se 4p": 4, "Bi 6p": 1, "the rest": 3}, "shares_of_the_lowest_empty_state_percent": {"Bi 6p": 74, "the rest": 25}}, "ground_state": {"method": "r²SCAN+rVV10", "program": "our DFT code", "energy_above_hull_meV_per_atom": 42, "magnetic_order": "none"}, "notes_on_the_results": {"notes": ["Part of Bi 6p lies far down, among the s bands, which pull its lower mark down to −11.8 eV, and can pull its centre too, which comes out at −4.15 eV, so neither is given as a value."]}, "run_times": {"this_property": ["Our DFT code, r²SCAN+rVV10 single point with density of states (5 atoms, 7×7×7 k-mesh, 16×16×16 k-mesh for the density of states): 17 s on 16 vCPUs (Intel Xeon)."]}}